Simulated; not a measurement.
{"formula": "In3AsSe3", "space_group": "Cm", "property": "Seebeck coefficient against doping and temperature", "of": {"carriers": "holes"}, "method": {"name": "Boltzmann equation at a constant relaxation time, on r²SCAN's bands with spin–orbit coupling and without rVV10", "program": "The DFT code and BoltzTraP2 26.3.1", "known_error": "In our tests on 18 doped crystals with gaps under 1 eV in r²SCAN, it missed 76 measured coefficients by 24 μV/K in the median, and nine in ten by under 100."}, "notes": ["BoltzTraP2 interpolated the bands from 353 k-points that symmetry leaves distinct, and misses further points near the edges by about 1 meV.", "The undoped values hang on the gap, and the coefficient above all on the assumption that electrons and holes have the same relaxation time. At 300 K they hold only for a perfect crystal, since a real one's defects can outnumber so few carriers. At 300 K the coefficient can be tens of μV/K off, since the sums count no state over 18 kT from the Fermi level.", "Each mass is that of one parabolic band with as many holes and the same conductivity or Seebeck coefficient. Those are of the holes alone, and count the undoped crystal's own among them.", "While one sign of carrier conducts, the coefficient depends on how the relaxation time changes with energy, and not on its length. The second set of values has scattering in proportion to the density of states, which in doped crystals missed measurements by more, nearly always falling short, and sometimes had the wrong sign.", "The highest power factor is sought among the dopings of 10¹⁷ to 10²¹ per cm³ that give the coefficient the carriers' own sign, and leave the Fermi level within 0.5 eV of the gap.", "Doping only moves the Fermi level in the static crystal's bands, which is crude at 10²¹ per cm³. Phonon drag and polarons are left out, and whether the crystal can be so doped or so heated isn't calculated."], "caution": "Some of these results are doubtful; see the notes after them.", "structure": {"cell": {"a": 13.842, "b": 4.151, "c": 7.222, "beta": 100.05}, "sites": [["In", "2a", 0, 0, 0], ["In", "2a", 0.2285, 0, 0.7639], ["In", "2a", 0.488, 0, 0.4961], ["As", "2a", 0.4215, 0, 0.8107], ["Se", "2a", 0.1847, 0, 0.0887], ["Se", "2a", 0.6791, 0, 0.5337], ["Se", "2a", 0.9121, 0, 0.2988]], "relaxed_in": "r²SCAN+rVV10", "starting_structure": "a calculated one from the Materials Project"}, "values": {"net_doping_per_cm3": [1e+18, 1e+19, 1e+20, 1e+21], "seebeck_coefficient_microvolt_per_K": {"300 K": [600, 402, 205, 34], "600 K": [236, 450, 259, 66], "900 K": [-160, 227, 284, 90]}, "seebeck_coefficient_with_scattering_by_density_of_states_microvolt_per_K": {"300 K": [575, 380, 190, 28], "600 K": [-435, 71, 244, 64], "900 K": [-241, -315, 108, 90]}, "seebeck_coefficient_by_axis_microvolt_per_K": {"best conducting": {"300 K": [602, 403, 206, 36], "600 K": [413, 456, 261, 69], "900 K": [-31, 347, 288, 92]}, "second": {"300 K": [588, 390, 194, 15], "600 K": [-223, 409, 244, 40], "900 K": [-286, -147, 253, 74]}, "third": {"300 K": [600, 402, 202, 9], "600 K": [-208, 400, 238, 26], "900 K": [-280, -142, 235, 47]}}, "conductivity_over_relaxation_time_1e18_per_ohm_m_s": {"300 K": [0.033, 0.33, 3.2, 24], "600 K": [0.048, 0.29, 2.8, 22], "900 K": [0.43, 0.37, 2.5, 20]}, "conductivity_over_relaxation_time_by_axis_1e18_per_ohm_m_s": {"best conducting": {"300 K": [0.087, 0.87, 8.5, 65], "600 K": [0.1, 0.76, 7.5, 60], "900 K": [0.63, 0.84, 6.6, 54]}, "second": {"300 K": [0.0075, 0.074, 0.71, 4.4], "600 K": [0.023, 0.06, 0.56, 3.7], "900 K": [0.38, 0.15, 0.47, 3.2]}, "third": {"300 K": [0.0051, 0.051, 0.5, 2.8], "600 K": [0.017, 0.042, 0.39, 2.3], "900 K": [0.27, 0.11, 0.32, 1.9]}}, "undoped_seebeck_coefficient_microvolt_per_K": {"300 K": -559, "600 K": -273, "900 K": -190}, "undoped_seebeck_coefficient_with_scattering_by_density_of_states_microvolt_per_K": {"300 K": -733, "600 K": -346, "900 K": -225}, "undoped_seebeck_coefficient_by_axis_microvolt_per_K": {"best conducting": {"300 K": -363, "600 K": -149, "900 K": -89}, "second": {"300 K": -738, "600 K": -385, "900 K": -279}, "third": {"300 K": -738, "600 K": -380, "900 K": -274}}, "undoped_conductivity_over_relaxation_time_1e18_per_ohm_m_s": {"300 K": 0.0003, "600 K": 0.07, "900 K": 0.49}, "undoped_conductivity_over_relaxation_time_by_axis_1e18_per_ohm_m_s": {"best conducting": {"300 K": 0.00043, "600 K": 0.099, "900 K": 0.69}, "second": {"300 K": 0.00027, "600 K": 0.065, "900 K": 0.46}, "third": {"300 K": 0.0002, "600 K": 0.047, "900 K": 0.33}}, "undoped_carriers_of_each_sign_per_cm3": {"300 K": 1100000000000000.0, "600 K": 2.8e+17, "900 K": 2.3e+18}, "fermi_level_below_the_valence_band_top_eV": {"300 K": [-0.12, -0.06, 0.01, 0.16], "600 K": [-0.29, -0.17, -0.05, 0.15], "900 K": [-0.39, -0.29, -0.11, 0.14]}, "conductivity_mass_in_electron_masses": {"300 K": [0.85, 0.85, 0.87, 1.2], "600 K": [0.98, 0.98, 1.0, 1.3], "900 K": [1.1, 1.1, 1.1, 1.4]}, "seebeck_mass_in_electron_masses": {"300 K": [2.3, 2.3, 2.2, 1.1], "600 K": [1.8, 1.8, 1.7, 1.1], "900 K": [1.5, 1.5, 1.4, 1.1]}, "highest_power_factor_over_relaxation_time_1e10_W_per_m_K2_s": {"300 K": 14, "600 K": 22, "900 K": 26}, "doping_at_that_power_factor_per_cm3": {"300 K": 1e+20, "600 K": 2e+20, "900 K": 3e+20}, "seebeck_coefficient_at_that_power_factor_microvolt_per_K": {"300 K": 173, "600 K": 183, "900 K": 184}, "gap_of_these_bands_eV": 0.47}, "ground_state": {"method": "r²SCAN+rVV10", "program": "dft", "energy_above_hull_meV_per_atom": 18, "magnetic_order": "none"}, "notes_on_the_results": {"notes": ["The undoped crystal's own electrons and holes change the coefficient by 10 μV/K or more up to 10¹⁸ per cm³ at 600 K and up to 10¹⁹ at 900 K, and the second set's often at heavier doping and lower temperature too. Those values, of which some even have their sign reversed, hang on the gap, and on giving electrons and holes the same relaxation time. r²SCAN usually makes a gap too narrow. HSE06 gives these bands a gap of 0.91 eV.", "The bands have a gap of 0.47 eV, against a gap of 0.48 eV without spin–orbit coupling.", "Within 0.3 eV of their top, the valence bands have maxima at a point near k = (0.69, 0, −0.15) (2 valleys, with one spin) and at the zone-boundary point k = (1, 0, 0) (one valley, with one spin). Here k is in the reciprocal axes of the conventional cell. Valleys with a barrier of under 15 meV between them count as one. Where the coupling parts the spins, a valley that is named for a point may lie beside it.", "The values without an axis are for grains of all orientations side by side. In so low a symmetry the axes are the conductivity's principal ones, which are found anew at each doping and temperature. It can conduct under 5% as well along the third as it does at best, so the coefficient there is of little use, and a few carriers of the other sign can set it.", "The remaining notes are on the crystal's structure and ground state.", "In r²SCAN+rVV10, a gap as narrow as this crystal's is often half the real one, or less."]}, "run_times": {"this_property": ["r²SCAN single point, 2 runs (7 atoms): 6 s (48 k-points) and 22 s (200 k-points) on 4 vCPUs (Intel Xeon).", "r²SCAN single point with band energies, 2 runs (7 atoms, 120 k-points): 18 s (bands at 16 k-points) and 27 s (bands at 194 k-points) on 4 vCPUs.", "r²SCAN+SOC single point with band energies, 4 runs (7 atoms, 96 k-points): from 30 s (bands at 39 k-points) to 56 s (bands at 179 k-points) on 16 vCPUs (AMD EPYC), summing to 2.7 min.", "BoltzTraP2, band interpolation and Boltzmann transport (7 atoms, 12 bands, 353 irreducible k-points): 22 s on 4 vCPUs (Intel Xeon).", "BoltzTraP2, band interpolation and search for valleys (7 atoms, 12 bands, 353 irreducible k-points): 15 s on 4 vCPUs (Intel Xeon).", "Together these used 51 vCPU-minutes."]}}